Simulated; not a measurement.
{"compound": "SiF4", "formula": "F4Si", "g_per_mol": 104.1, "smiles": "F[Si](F)(F)F", "crystal": "This packing is hypothetical. The start is the measured structure of GeF4 (Koehler et al., 1988, Journal of the Less-Common Metals 137 333; COD 1530188), with its Ge replaced by Si. A real crystal of the compound, if there is one, may pack or join in another way, which would probably make it less volatile. As it's used here, it's in I-43m and is made of molecules, with 1 F4Si in a primitive cell.", "method": "Plane-wave PAW DFT in VASP 6.6.1, at 520 eV, without spin–orbit coupling. rev-vdW-DF2 relaxed the crystal, with its cell and in its starting symmetry unless a mode at Γ proved clearly unstable, and the free molecule. r²SCAN-D4, r²SCAN+rVV10 and, in all but the dearest crystals, PBE0-D4 are single points on those structures. The compound is taken to stay this crystal and to evaporate whole: melting, other crystal forms, the loss of a ligand and decomposition weren't calculated, so a value doesn't show that it can be sublimed. Each molecule is in a cube that keeps it over 9 Å from its images, with a dipole correction. The crystal's k-mesh is 4×4×4 for its energies, in a primitive cell of 4.7×4.7×4.7 Å. PBE0's exact exchange is cut off at 7 Å in both phases. No larger or smaller molecule was tried in the vapour. Every method shares rev-vdW-DF2's harmonic vibrations. The crystal has no thermal expansion or disorder, which overstates the entropy of sublimation and the pressure. The gas is ideal, with one conformer and any mirror image. Above its melting point the real pressure is the liquid's, which is lower. The vibrations come from finite differences, of 0.015 Å in the gas and 0.015 Å in the crystal, in a cell of 80 atoms at one k-point, with Phonopy and no dipole–dipole correction. Imaginary modes count as real, and none as under 8 cm⁻¹.", "known_errors": ["In a check against measurements, rev-vdW-DF2 met our marks for enthalpies and temperatures, but missed our mark for changes between like compounds. They're mostly halides, carbonyls, cyclopentadienyls and β-diketonates, with no amide or alkoxide. Some vibrations, single points and gases' shapes were redone after its first scores.", "On 69 measured crystals the enthalpy's mean error was 13% in rev-vdW-DF2, 13% in r²SCAN-D4, 19% in r²SCAN+rVV10 and 11% in PBE0-D4, with biases of +8%, +3%, +17% and +3%. Part of that is the measurements', as two of one compound differ by 13% on average, in the 39 that have several. In rev-vdW-DF2 the change between 92 like pairs was off by 14 kJ/mol (81% of its mean size), with the right sign in 40 of the 53 changes of 10 kJ/mol or more.", "On 29, the kelvins at which a measured pressure is reached were off by 8%, 12%, 8% and 12%, in that order of methods, and the pressures by a mean 1.0, 1.6, 1.0 and 1.7 powers of ten. For the 16 metal-organics, hypothetical packings included, log10 of the calculated pressure over the measured one averaged +1.2, +1.9, +0.1 and +2.4, and 9 M(acac)3's entropies of sublimation were 12 to 20% too high, which r²SCAN+rVV10's high enthalpies offset.", "Hypothetical packings were off by 24% in 25 enthalpies and 15% in 6 temperatures, in rev-vdW-DF2. The worst temperature, ZrBr4's, was off by -44%.", "A second DFT program, our DFT code, repeated 44 early crystals' static energies on the same structures. It differed by a mean 1.5% in r²SCAN+rVV10, but was always lower in rev-vdW-DF2: by 4 to 7% for compounds with carbon, and by up to 18% for halides.", "In small crystals, 680 eV (six tested) or finer grids (five) moved the static energies by 0.6% at most. Another 3 Å on the least vacuum and the mesh's least repeat (eleven) moved them by up to 0.3%, or 2% in SbI3. A larger cell for the vibrations moved six crystals' entropies by up to 1.6%, and their lowest optical modes by up to 7%, but in 39 whose first cell had forces of over 0.04 eV/Å it moved the entropy by up to 6%, and in 17 of those a low mode by 10 to 58%. ", "For a random 30 early molecules of over 35 atoms, a longer search of the gas's shapes, from another seed, gained at most 0.6 kJ/mol (0.3% of the static energy). "], "spin": {"net_unpaired_electrons": "0", "about": "No other spin of the crystal's own molecule was calculated."}, "sublimation": [{"change": "SiF4, crystal → SiF4, gas", "static_energy_kJ_per_mol": {"rev-vdW-DF2": 31.0, "r²SCAN-D4": 40.5, "r²SCAN+rVV10": 42.0, "PBE0-D4": 39.0, "range": "11.0 kJ/mol, 29% of their mean size"}, "enthalpy_at_298_K_kJ_per_mol": {"rev-vdW-DF2": 26.2, "r²SCAN-D4": 35.7, "r²SCAN+rVV10": 37.2, "PBE0-D4": 34.1, "range": "11.0 kJ/mol, 33% of their mean size"}, "entropy_at_298_K_and_1_bar_J_per_mol_K": 138, "zero_point_change_kJ_per_mol": -1.9}], "vapour_pressure_over_the_crystal": {"°C": [-175, -125, -75, 25], "log10_Pa": {"rev-vdW-DF2": [-2.5, 2.7, 5.2, 7.6], "r²SCAN-D4": [-7.6, -0.7, 2.7, 5.9], "r²SCAN+rVV10": [-8.4, -1.2, 2.3, 5.7], "PBE0-D4": [-6.7, -0.1, 3.1, 6.2], "range": [5.9, 3.9, 2.9, 1.9]}, "K_at_which_it_is_133_Pa_(1_Torr)": {"rev-vdW-DF2": 140, "r²SCAN-D4": 187, "r²SCAN+rVV10": 195, "PBE0-D4": 179, "range": "55 K, 31% of their mean size"}}, "parts_of_the_first_static_energy_kJ_per_mol": {"parting_the_rigid_molecules_in_rev-vdW-DF2": 31.0, "their_relaxing_in_the_gas_in_rev-vdW-DF2": 0.0, "the_D4_term_of_r²SCAN-D4": 15.9, "the_D4_term_of_PBE0-D4": 30.3}, "in_rev-vdW-DF2": {"mean_bonds_Å": {"relaxed_crystal": {"Si–F": 1.582}, "gas": {"Si–F": 1.581}}, "crystal": {"density_g_per_cm3": 2.158, "short_contacts_between_molecules_Å": {"Si···F": 3.12, "F···F": 2.99}, "lowest_optical_modes_at_Γ_cm-1": "104 104 104 240 240 349 349 349 746 939 939 939", "space_group": "I-43m", "hall_symbol": "I -4 2 3", "cell_Å_and_degrees": [5.431, 5.431, 5.431, 90.0, 90.0, 90.0], "fractional_sites": "Si 0.0000 0.0000 0.0000; F 0.1682 0.1682 0.1682"}, "gas": {"SiF4": {"search": "The learned potential OrbMol-v2 relaxed 8 shaken starts, with any groups turned, and no other isomer tried. DFT relaxed the shape that it has in the crystal's start, and the potential's lowest. They ended within 0.3 kJ/mol.", "dipole_D": 0.0, "symmetry_within_0.3_Å": {"symmetry_number": 12}, "lowest_modes_cm-1": "247 247 364 364 364 749 977 977 977", "structure_Å": "Si 0.000 0.000 0.000; F 0.689 1.036 0.975; F -0.883 -1.007 0.840; F 1.112 -0.803 -0.786; F -0.918 0.774 -1.029"}}}, "run_times": ["r²SCAN single point on a molecule, to choose its spin, in VASP (5 atoms): 99 s on 16 vCPUs (AMD EPYC).", "rev-vdW-DF2 relaxation of a crystal and its cell in VASP (5 atoms): 19 s on 16 vCPUs (AMD EPYC).", "rev-vdW-DF2 force constants of a crystal by finite differences in VASP (80 atoms): 154 s on 16 vCPUs (AMD EPYC).", "phonons and free energies from the force constants, in Phonopy (5 atoms): 3 s on 4 vCPUs (AMD EPYC).", "single points on a crystal, up to r²SCAN+rVV10, in VASP (5 atoms): 49 s on 16 vCPUs (AMD EPYC).", "single points on a crystal, up to PBE0, in VASP (5 atoms): 230 s on 16 vCPUs (AMD EPYC).", "rev-vdW-DF2 single point on a molecule in its crystal's shape, in VASP (5 atoms): 39 s on 16 vCPUs (Intel Xeon).", "a search of a molecule's shapes, with the learned potential OrbMol-v2 (5 atoms): 11 s on 8 vCPUs (AMD EPYC).", "rev-vdW-DF2 relaxation of a molecule in VASP, 2 runs (5 atoms): 136 to 168 s each on 16 vCPUs (AMD EPYC).", "rev-vdW-DF2 force constants of a molecule by finite differences in VASP (5 atoms): 320 s on 16 vCPUs (AMD EPYC).", "single points on a molecule, up to r²SCAN+rVV10, in VASP (5 atoms): 142 s on 16 vCPUs (AMD EPYC).", "single points on a molecule, up to PBE0, in VASP (5 atoms): 72 s on 16 vCPUs (AMD EPYC)."]}